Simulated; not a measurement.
{"formula": "K6CoF8", "space_group": "R-3m", "property": "orbital make-up of the electronic states", "method": {"name": "r²SCAN+U (U = 2.3 eV on Co), with Löwdin's projections of the states", "program": "our DFT code", "known_error": "In our tests on eleven compounds of Cr to Ni, VASP's U, which acts on other orbitals than our DFT code's, gave the d states 1 to 9 points more of the valence edge, in one made the lowest empty state another band's, and moved the d states' centre up by up to 0.4 eV and the anion's p down by up to 0.6 in the five where those were compared, while another choice of orbitals often changes a share by 10 to 60% of itself."}, "notes": ["Our DFT code projects the states on free atoms' orbitals, made orthogonal by Löwdin's method, and our own script averages over energy, so counts and shares are approximate.", "A shell's centre is the mean energy of the middle 80% of its filled states, over all its element's atoms, and its marks are the means around their 10% and 90% points. Its count includes its share of the bonds, so a formally empty shell has one too.", "What a shell has below the lowest energy that is counted, as in the 2s bands of N, O and F, is left out, so its count can be short.", "Energies are from the valence-band top, and states are counted down to −12 eV, or −17 for K 3p. A shell may have gaps between its marks, so its centre is a mean and needn't be a level. Weight in a distant band can pull a mark far out, and the centre too.", "The U lowers the filled states of the shell that it acts on and raises the empty ones, so these figures depend on its size.", "The shares of the highest filled and the lowest empty state are means over any states that are degenerate with them. Those within 0.3 eV can differ, since a flatter band nearby can outweigh that state.", "The rest of the states lies in shells that aren't named, such as most elements' outer s, or in no orbital, as between the atoms. At the lowest empty state it is so large that the named shells are a poor description. Most metals' empty p shells aren't projected on, so their neighbours' counts and shares take in part of that weight.", "The remaining notes are on the crystal's structure and ground state.", "In our tests on five chlorides and bromides, the gap in r²SCAN with a U was up to 1.5 eV too narrow. We have tested no fluoride, whose gap may be several eV too narrow.", "r²SCAN+U can choose the wrong magnetic order, or give one to a crystal that really has none.", "With a U, an order of the d orbitals can distort a crystal far more than it really does."], "caution": "The crystal's structure or ground state is in some doubt; see the notes after the results.", "values": {"filled_shells": {"K 3p": {"electrons_per_atom": 6.0, "centre_eV": -12.06, "lower_mark_eV": -12.3, "upper_mark_eV": -11.9}, "Co 3d": {"electrons_per_atom": 7.1, "centre_eV": -2.1, "lower_mark_eV": -4.8, "upper_mark_eV": 0.0}, "F 2p": {"electrons_per_atom": 5.8, "centre_eV": -3.0, "lower_mark_eV": -4.0, "upper_mark_eV": -2.4}}, "shares_within_0.3_eV_of_the_valence_band_top_percent": {"Co 3d": 86, "F 2p": 14, "the rest": 1}, "shares_within_0.3_eV_of_the_conduction_band_bottom_percent": {"Co 3d": 89, "F 2p": 3, "the rest": 9}, "shares_of_the_highest_filled_state_percent": {"Co 3d": 85, "F 2p": 15}, "shares_of_the_lowest_empty_state_percent": {"the rest": 100}, "other_spins_edge_below_the_valence_band_top_eV": 0.89, "other_spins_edge_above_the_conduction_band_bottom_eV": 0.07, "top_and_bottom_have_opposite_spins": true}, "structure": {"cell": {"a": 7.375, "c": 17.991}, "sites": [["K", "9d", 0.5, 0, 0.5], ["K", "9e", 0.5, 0, 0], ["Co", "3a", 0, 0, 0], ["F", "6c", 0, 0, 0.2498], ["F", "18h", 0.1338, 0.8662, 0.0666]], "relaxed_in": "r²SCAN+U (U = 2.3 eV on Co)", "starting_structure": "a calculated one, made by putting other elements into a structure from the Materials Project or the Crystallography Open Database and relaxing it with the learned potential PET-OMat"}, "ground_state": {"method": "r²SCAN+U", "program": "our DFT code", "energy_above_hull_meV_per_atom": 26, "magnetic_order": "ferromagnetic", "kind_of_order_is_decided_in_this_method": false}, "notes_on_the_results": {"notes": ["The highest energy at which K 3p holds most of the states is −11.78 eV, and the next band begins 6.90 eV above that.", "The remaining notes are on the crystal's structure and ground state.", "The crystal's structure is within 0.1 Å of space group Fm-3m.", "The crystal's relaxation began in space group Fm-3m with 15 atoms in the primitive cell, and didn't keep that symmetry.", "The magnetic order is undecided, since the lowest states are too close to rank with confidence. The spins lie 7.4 Å or more apart and hardly couple, so they would be paramagnetic at all but the lowest temperatures.", "The electrons with a U may settle in several states, and this is the lowest that a search found in this cell."]}, "run_times": {"this_property": ["Our DFT code, r²SCAN+U single point with density of states (15 atoms, 4×4×4 k-mesh, 9×9×9 k-mesh for the density of states, spin-polarised): 63 s on 16 vCPUs (Intel Xeon)."]}}